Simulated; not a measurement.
{"formula": "RbHfF5", "space_group": "Cmce", "property": "point defect", "of": {"defect": "Ta on Hf's site"}, "method": {"name": "HSE06 supercell at one k-point, with the atoms held where r²SCAN left them after a search in PBEsol, and corrected for its size, with a higher spin's energy counted from its closed shell's by a second code", "program": "VASP 6.6.1, with our DFT code for the band gap and the permittivities, our DFT code for the energy of a higher spin against its closed shell, and pydefect 0.10.1 for the correction", "known_error": "Twenty donors' levels were 0.13 eV from measured ones on average, but the eight deeper than 0.1 eV were 0.3 off and the worst 1.2. None of those checks against measurement had a state whose energy was counted from its closed shell's by a second code, as one is here."}, "notes": ["Charges from +1 to −1 were calculated, in a supercell of 84 atoms whose images lie 11.1 Å apart. There, at one mean-value k-point, away from Γ, VASP relaxed eleven defect structures with PBEsol, and then, with r²SCAN, the best at each charge that the defect held. A relaxation stops, often at its first step in the second functional, once it is predicted to gain under 4 meV more in the first or 8 meV in the second, and that gain is counted. One that runs out of steps may have up to 50 meV left. The size correction (after Kumagai and Oba) uses a static permittivity of 6.3 to 9.2 by axis.", "Where Ta has a partly filled d or f shell, its levels are less sure, since its structures and spins come from semilocal functionals, and a hybrid too can misplace such a shell.", "Spin–orbit coupling is left out, though it is strong in the 5d shell of Ta, so any level or spin that involves that shell is less sure.", "The remaining notes are on the crystal's structure and ground state.", "The gap of a halide in r²SCAN is typically 25 to 35% too narrow, by our tests."], "caution": "Some of these results are doubtful; see the notes after them.", "values": {"host_band_gap_eV": 9.11, "stable_charges": [1, 0, -1], "transition_levels": [{"charges": "+1/0", "above_valence_band_eV": 6.32, "below_conduction_band_eV": 2.79}, {"charges": "0/-1", "above_valence_band_eV": 8.31, "below_conduction_band_eV": 0.8}]}, "structure": {"cell": {"a": 13.326, "b": 7.921, "c": 7.917}, "sites": [["Rb", "8d", 0.2033, 0, 0], ["Hf", "8f", 0, 0.1621, 0.3385], ["F", "8d", 0.4121, 0, 0], ["F", "8f", 0, 0.063, 0.7907], ["F", "8f", 0, 0.2096, 0.0643], ["F", "16g", 0.1443, 0.2142, 0.2895]], "relaxed_in": "r²SCAN", "starting_structure": "a measured one from the Crystallography Open Database"}, "ground_state": {"method": "r²SCAN", "program": "our DFT code", "energy_above_hull_meV_per_atom": 0, "magnetic_order": "none"}, "notes_on_the_results": {"notes": ["VASP then ran HSE06 on three of the defect's structures and on the perfect cell, with the atoms held. Those are the states that were stable in r²SCAN or might become so, with any other spin that lay lowest in PBEsol but that neither of the two could hold, and the hybrid hasn't tested any other charge. The valence-band top is the perfect cell's highest level, moved by r²SCAN's step from its k-point to the true top, and the gap of 9.1 eV is HSE06's by our DFT code. These values leave out spin–orbit coupling, which narrows the ground state's gap by 0.03 eV.", "As the Fermi level rises through the gap, the defect's charge goes from +1 to 0, then −1. (+1/0) lies 6.32 eV above the valence-band top and 2.79 eV below the conduction-band bottom. (0/−1) lies 8.31 eV above the valence-band top and 0.80 eV below the conduction-band bottom.", "At a charge of +1, it has 8 F at 1.92 to 2.13 Å, where Hf had 8 F at 2.00 to 2.21 Å. At a charge of 0, with one unpaired electron and 92% of the atoms' spin on one Ta, it has 8 F at 2.01 to 2.17 Å, where Hf had 8 F at 2.00 to 2.21 Å. At a charge of −1, with two unpaired electrons and 79% of the atoms' spin on one Ta, it has 7 F at 2.04 to 2.45 Å, where Hf had 8 F at 2.00 to 2.21 Å (of which 1 F is now 2.55 Å away).", "Where a closed shell's last filled and first empty orbitals lay close in energy and were at least partly localised, our DFT code relaxed it in r²SCAN both without spin and as a triplet. For the charge of −1, where they lay 0.46 eV apart, the triplet was then relaxed in VASP too, and there it lies 0.36 eV lower than the closed shell, and so takes its place. Our DFT code then ran HSE06 on both spins, each held at its own structure in r²SCAN. The higher spin's energy is VASP's for the closed shell plus our DFT code's difference, and its atoms' spins are our DFT code's, by Hirshfeld's partition. In HSE06 the triplet at −1 is 0.40 eV lower than the closed shell, and takes its place. No state with opposed spins and no net moment was sought.", "Each charge's spin was chosen at a k-point that splits degenerate levels, and in PBEsol unless another came close there or a triplet was run as above, so a higher one may be the true one. Only the nearest neighbours are listed, so longer bonds may be left out.", "In the study in r²SCAN, the last electron at a charge of −1 is bound hardly more deeply, if at all, than one that traps itself in the perfect crystal, which gains 1.10 eV with its self-interaction avoided. So it may belong or pass to the host, and that charge may not be stable. HSE06 often makes so wide a gap too narrow, by a few tenths of an eV or, in the widest, by over 2 eV, so levels may lie further from one edge or both than is given, and one just inside the true gap may be missed.", "The remaining notes are on the crystal's structure and ground state.", "The crystal's relaxation began in space group P2_1/c with 28 atoms in the primitive cell, and ended within 0.03 Å of the higher symmetry of space group Cmce."]}, "run_times": {"this_property": ["Our DFT code, r²SCAN single point (28 atoms, 3×3×3 k-mesh): 22 s on 4 vCPUs (Intel Xeon).", "Our DFT code, r²SCAN single point (28 atoms, 90 k-points): 8 s on 16 vCPUs (AMD EPYC).", "Our DFT code, HSE06 single point with band energies (28 atoms, 20 k-points, bands at 3 k-points): 3.7 min on 16 vCPUs (AMD EPYC).", "Our DFT code, r²SCAN single point with band energies (28 atoms, 48 k-points, bands at 4 k-points): 14 s on 16 vCPUs (Intel Xeon).", "Our DFT code, r²SCAN DFPT Γ-point phonons, permittivity and Born charges with their ground state (28 atoms, 3×3×3 k-mesh, further k-points of its own for the field's response): 77 s on 16 vCPUs (AMD EPYC).", "pydefect, finite-size charge corrections, 15 runs: 2 to 4 s each on 4 vCPUs, summing to 49 s.", "Our DFT code, r²SCAN relaxation of a supercell's atoms, to compare its spins, 2 runs (84 atoms, 1 k-point): 2.4 min (4 steps) and 23 min (spin-polarised, 7 steps) on 4 vCPUs (Intel Xeon).", "Our DFT code, HSE06 single point of a supercell, to compare its spins, 2 runs (84 atoms, 1 k-point): 4.0 min and 9.2 min (spin-polarised) on 4 vCPUs (Intel Xeon).", "Its runs, timed or not, include those on the perfect crystal, and the semilocal search for the defect's structures."]}}